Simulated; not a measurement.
{"formula": "TaMnGe", "space_group": "P-62m", "property": "phonon-limited electrical resistivity", "method": {"name": "An attempt at harmonic phonons and their coupling to each spin's electrons by linear response in PBEsol, without spin–orbit coupling, and then at the Boltzmann equation with the spins held as they came out, whose result our own script scales to the converged plasma energies", "program": "dft"}, "notes": ["Magnons and disorder of the spins are left out. They add to the resistivity and mix the two spins' currents, the more so the nearer the ordering temperature is, which isn't calculated here. Spin–orbit coupling, which mixes the spins, is left out too, and may matter with Ta.", "These numbers are for spins that are held in order, which can itself make directions differ. If the real crystal orders only below 300 K, or not at all, then at 300 K its current isn't polarised, and any disordered moments may scatter more than the phonons do.", "It's in PBEsol since we don't run r²SCAN's linear response on magnets.", "The remaining notes are on the crystal's structure and ground state.", "A non-collinear magnetic order, of which none was calculated, may be lower.", "r²SCAN can give a metal moments that are too large, or that the real one lacks, and can choose the wrong order.", "r²SCAN's large moments on Mn made several metals' volumes over 5% too large in our tests."], "caution": "Some of these results are doubtful; see the notes after them.", "structure": {"cell": {"a": 6.597, "c": 3.576}, "sites": [["Ta", "3f", 0.4116, 0, 0], ["Mn", "3g", 0.7469, 0, 0.5], ["Ge", "1a", 0, 0, 0], ["Ge", "2d", "1/3", "2/3", 0.5]], "relaxed_in": "r²SCAN", "starting_structure": "a calculated one from the Materials Project"}, "values": {"resistivity_300K_microohm_cm": null}, "ground_state": {"method": "r²SCAN", "program": "dft", "energy_above_hull_meV_per_atom": 0, "magnetic_order": "ferrimagnetic", "kind_of_order_is_decided_in_this_method": false}, "notes_on_the_results": {"notes": ["No value is given. PBEsol loses or turns 52% of its moments, so the response would be of another state than the ground state's. Either state may be the real one.", "The run's numbers follow all the same. They may be far off.", "The DFT code relaxed the crystal again in PBEsol, starting from the ground state's magnetic order, where its volume is 5.9% smaller. The moments within its atoms' spheres are 53% below the ground state's, and its net moment is 0.30 μB per formula unit, against the ground state's 0.81. Linear response gave its harmonic phonons and their coupling to each spin's electrons, on a mesh that stands for a supercell 12 Å wide.", "With the spins held as they came out, the Boltzmann equation gives a perfect crystal 138 μΩ cm from phonons at 300 K, as the inverse of its mean conductivity. Its principal values are 105, 155 and 174. The mean free path, weighted by the current, is 2.45 nm. That is so short that a real crystal's resistivity would begin to saturate.", "Carriers, in PBEsol: those of the majority spin have a plasma energy of 1.56 eV and 0.40 states per eV per atom, with λ = 0.96 and λ_tr = 1.12. Those of the minority have a plasma energy of 1.44 eV and 0.21 states per eV per atom, with λ = 0.34 and λ_tr = 0.38. λ_tr counts each collision by how much it turns the current.", "By Ziman's formula, each spin's conductivity goes as its plasma energy squared over λ_tr. If only phonons scatter, and no collision flips a spin, the current's spin polarisation is then −43% in the mean over directions, and runs from −60% to −34% with the direction.", "By Drude's formula, the resistivity is scaled from the plasma energies on the Fermi surface's mesh to the converged ones. On half as many points along each axis of that mesh, it differs by up to 6%. For a spin that carries much of the current, the density of states on the mesh for the Fermi surface is 7% above the converged one, so λ is probably about as much too high. There were 2 runs, in which the phonons' mesh, the k-points and the Fermi surface's mesh stood for supercells of the following widths. At 11, 33 and 89 Å, some phonons came out imaginary between the calculated wavevectors. The run at 12, 37 and 99 Å gave this result. Since another run had very soft or imaginary phonons, the crystal may be nearly unstable, and the result is rougher than usual. At q = (0, 0.5, 0) and q = (0.5, 0, 0.5) in the reciprocal axes of the cell that is given, where a distortion would double the primitive cell, the phonons are merely interpolated, so an instability there could be missed.", "The remaining notes are on the crystal's structure and ground state.", "The magnetic order is undecided, since most of the net moment is that of Mn spins, alone or in chains or layers, on which the other spins' couplings largely cancel, and no order was obtained that differs only in that these alternate.", "In its magnetic order, a distortion shifts atoms by up to 0.02 Å, which is averaged out in the structure that is given."], "on_the_method": {"known_error": "It leaves out magnons and disorder of the spins, and in our tests it gave 0.24 to 0.79 times the measured resistivities of seven magnets that are ordered at 300 K, and Fe's current a polarisation of 21%, against 77% measured in a film (arXiv:2412.20531). Those runs had passed the checks that this one failed."}}, "run_times": {"this_property": ["PBEsol single point, 2 runs (9 atoms, spin-polarised): 10 s (64 k-points) and 41 s (720 k-points) on 4 vCPUs (AMD EPYC).", "PBEsol relaxation (9 atoms, 288 k-points, spin-polarised, 6 steps): 19 s on 16 vCPUs (AMD EPYC).", "PBEsol DFPT electron–phonon coupling with its ground state and Boltzmann resistivity, stopped early after an imaginary phonon (9 atoms, 324 k-points, 12-point q-mesh, spin-polarised): 76 min on 60 vCPUs (AMD EPYC).", "PBEsol DFPT electron–phonon coupling with its ground state and Boltzmann resistivity (9 atoms, 324 k-points, 12-point q-mesh, 6,144-point fine k- and q-mesh, spin-polarised): 60 min on 60 vCPUs (AMD EPYC).", "Together these used 136 vCPU-hours."]}}